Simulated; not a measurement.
{"formula": "Cd2Si2AsP3", "space_group": "C2", "property": "point defect", "of": {"defect": "P vacancy", "site": ["P", "4c", 0.2497, 0.2394, 0.2969]}, "method": {"name": "r²SCAN supercell at one k-point, searched from several starting structures in PBEsol, corrected for its size, and set against HSE06's band edges", "program": "VASP 6.6.1, with our DFT code for the band edges and the permittivity, and pydefect 0.10.1 for the correction", "known_error": "Seven anion vacancies' levels were 0.6 eV from measured ones on average; formation energies were 0.5 eV off for Schottky and Frenkel pairs, nearly all in halides, and a like calculation of neutral oxygen vacancies was 0.8 eV off."}, "notes": ["The remaining notes are on the crystal's structure and ground state.", "The gap in r²SCAN is typically 20 to 30% too narrow, by our tests."], "caution": "Some of these results are doubtful; see the notes after them.", "values": {"host_band_gap_eV": 1.91, "stable_charges": [3, 1, 0, -1], "further_charges_may_be_stable": true, "transition_levels": [{"charges": "+3/+1", "above_valence_band_eV": 0.1, "below_conduction_band_eV": 1.81}, {"charges": "+1/0", "above_valence_band_eV": 0.8, "below_conduction_band_eV": 1.11}, {"charges": "0/-1", "above_valence_band_eV": 0.98, "below_conduction_band_eV": 0.93}], "formation_energy_with_fermi_level_at_valence_band_top_eV": {"+3": 1.34, "+2": 1.48, "+1": 1.54, "0": 2.34, "-1": 3.32, "-2": 5.26, "-3": 7.66}, "formation_energy_with_fermi_level_in_mid_gap_eV": 2.34, "growth_for_these_energies": {"favours_the_defect": "most", "chemical_potentials_from_elements_at_0_K_eV": {"P": -0.56}, "in_equilibrium_with": ["elemental Si", "solid CdSiAs₂ from the Materials Project", "solid CdSiP₂ from the Materials Project", "solid Cd₃As₂ from the Materials Project"]}, "opposite_growth": {"chemical_potentials_from_elements_at_0_K_eV": {"P": -0.17}, "in_equilibrium_with": ["elemental As", "solid CdSiAs₂ from the Materials Project", "solid CdSiP₂ from the Materials Project"], "adds_to_formation_energy_eV": 0.39}, "unpaired_electrons": {"+3": 0, "+1": 0, "0": 1, "-1": 0}, "capture_of_a_carrier": {"charge_before": -1, "captures": "hole", "zero_phonon_line_eV": 0.98, "relaxation_energy_eV": 0.16, "mean_phonon_energy_meV": 32, "huang_rhys_factor": 4.9, "classical_barrier_to_nonradiative_capture_eV": 1.08, "emission_peak_if_radiative_eV": 0.82, "emission_width_at_300_K_eV": 0.22}}, "structure": {"cell": {"a": 12.007, "b": 5.73, "c": 5.77, "beta": 118.15}, "sites": [["Cd", "4c", 0.1289, 0, 0.8713], ["Si", "4c", 0.1271, 0.4871, 0.3822], ["As", "2a", 0, 0.7016, 0], ["P", "2b", 0, 0.2861, 0.5], ["P", "4c", 0.2497, 0.2394, 0.2969]], "relaxed_in": "r²SCAN", "starting_structure": "a calculated one from the Open Quantum Materials Database"}, "ground_state": {"method": "r²SCAN", "program": "our DFT code", "energy_above_hull_meV_per_atom": 3, "magnetic_order": "none"}, "notes_on_the_results": {"notes": ["Charges from +3 to −3 were calculated, in a supercell of 48 atoms whose images lie 10.5 Å apart. There, at one mean-value k-point, away from Γ, VASP relaxed 23 defect structures with PBEsol, and then, with r²SCAN, the best at each charge that the defect held. A relaxation stops, often at its first step in the second functional, once it is predicted to gain under 4 meV more in the first or 8 meV in the second, and that gain is counted. One that runs out of steps may have up to 50 meV left. The size correction (after Kumagai and Oba) uses a static permittivity of 12.1 to 12.8 by axis. Of two sites it is on the one that is lowest at a charge of +3, by 0.04 eV in PBEsol. Its other charges were started only there, and on another site its levels may differ.", "Aligned by the mean electrostatic potential, HSE06's valence-band top lies 0.27 eV below r²SCAN's, and its conduction-band bottom 0.10 eV above r²SCAN's, whose gap is 1.53 eV with the supercell's settings. Unless it is said below, a deep level stays put while those edges move, so its depth changes by that edge's shift.", "The level (+3/+1) takes more than one electron at once, but there the charge +2 lies 0.04 eV higher, so near that a negative U isn't shown.", "At a charge of +3, its 2 nearest Si (at first 2.26 Å away) move about 0.65 Å outwards, and its 2 nearest Cd (at first 2.58 Å away) move about 0.4 Å outwards. At a charge of +1, its 2 nearest Si (at first 2.26 Å away) move by up to 0.4 Å outwards and 0.2 Å inwards, and its 2 nearest Cd (at first 2.58 Å away) move by up to 0.2 Å outwards and 0.7 Å inwards. At a charge of 0, with one unpaired electron and 54% of the atoms' spin on two Si, one As and one P, one Cd atom nearby moves 1.3 Å towards the site, and then has 2 Si at 2.83 to 2.89 Å, 2 P at 2.83 to 3.42 Å, 1 As at 2.93 Å and 2 Cd at 3.33 to 3.76 Å. At a charge of −1, one Cd atom nearby moves 1.5 Å towards the site, and then has 2 Si at 2.71 Å, 1 P at 2.89 Å, 1 As at 3.00 Å and 1 Cd at 3.29 Å.", "At a charge of −3 it or the atoms near it can rearrange, but the best such structure that was found misses being stable by 0.52 eV where it comes nearest: its 2 nearest Si (at first 2.26 Å away) move about 0.3 Å inwards, and its 2 nearest Cd (at first 2.58 Å away) move about 0.55 Å inwards.", "These energies put the crystal 3 meV per atom above its competing phases of other formulas, which is within the functional's error, so it is taken as level with them, which narrows the chemical potentials' range or fixes them.", "At a charge of −1 the defect can capture a hole from the valence-band top, which frees 0.98 eV. The atoms then move, by 2.5 amu^½ Å in mass-weighted distance, and give 0.16 eV to phonons, so the emission peaks at 0.82 eV. Of that relaxation, 0.03 eV is the correction for the cell's size, mostly for the ions' polarisation beyond it. The motion and its forces are only those within the cell. By the forces that set off that motion, the phonons' mean energy is 32 meV, and so the Huang–Rhys factor is 4.9. That makes the band 0.17 eV wide at half its height in the cold, and 0.22 eV at 300 K. The two states' parabolas cross 1.1 eV up, which is the classical barrier to capture without light. Any error in HSE06's gap passes into these energies. Stiff modes rule the phonons' mean energy, so the Huang–Rhys factor is a lower bound. In our tests in GaN, this method's emission peaks were 0.15 to 0.9 eV too low.", "That near the valence-band top, and at so high a charge, (+3/+1) may not lie in the gap at all, given the error of the correction for the cell's size. Not every starting structure settled in the search for a distortion that traps an electron at a charge of +3, so a lower state at a charge of +2 may have been missed.", "The size correction reaches 1.7 eV, so the energy at a charge of −3 is less sure. The level (+3/+1) lies inside r²SCAN's own valence band, and would leave the gap if it moved with that edge to HSE06's. The charge 0 is stable by only 0.09 eV, which is within this method's error, so it may not be stable at all. Only the nearest neighbours are listed, so longer bonds may be left out."]}, "run_times": {"this_property": ["Our DFT code, r²SCAN single point (8 atoms, 60 k-points): 8 s on 4 vCPUs (AMD EPYC).", "Our DFT code, HSE06 single point with band energies (8 atoms, 60 k-points, bands at 5 k-points): 96 s on 16 vCPUs (AMD EPYC).", "Our DFT code, r²SCAN single point with band energies (8 atoms, 5×5×5 k-mesh, bands at 4 k-points): 11 s on 4 vCPUs (AMD EPYC).", "Our DFT code, r²SCAN DFPT Γ-point phonons, permittivity and Born charges with their ground state (8 atoms, 96 k-points, further k-points of its own for the field's response): 45 s on 16 vCPUs (AMD EPYC).", "pydefect, finite-size charge corrections, 28 runs: 2 to 4 s each on 4 vCPUs, summing to 60 s.", "Its runs, timed or not, include those on the perfect crystal, and any on an element, but not those behind its hull of competing phases."]}}